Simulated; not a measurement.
{"formula": "Ni2RhSb", "space_group": "P4/mmm", "property": "band gap", "method": {"name": "HSE06, without phonons or spin–orbit coupling", "program": "dft", "known_error": "In our tests HSE06 closed several narrow gaps, of up to 0.3 eV, and an optical one of 0.75 eV. A zero can also be false where the real crystal has a lower symmetry."}, "values": {"band_gap_eV": 0.0, "band_gap_with_spin_orbit_eV": null}, "structure": {"cell": {"a": 3.792, "c": 3.75}, "sites": [["Ni", "2e", 0, 0.5, 0.5], ["Rh", "1a", 0, 0, 0], ["Sb", "1c", 0.5, 0.5, 0]], "relaxed_in": "r²SCAN", "starting_structure": "a calculated one from the Alexandria database"}, "ground_state": {"method": "r²SCAN", "program": "dft", "energy_above_hull_meV_per_atom": 91, "band_gap_eV": 0.0, "band_gap_with_spin_orbit_eV": 0.0, "magnetic_order": "none"}, "notes_on_the_results": {"notes": ["HSE06 with spin–orbit coupling wasn't run, since so plain a metal would have no gap with it either."]}, "run_times": {"this_property": ["HSE06 single point with band energies (4 atoms, 250 k-points, bands at 5 k-points): 11 s on 16 vCPUs (AMD EPYC)."]}}